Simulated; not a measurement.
{"formula": "Zr2TiNbO", "space_group": "P4/mmm", "property": "magnetic moments under pressure", "method": {"name": "r²SCAN, from cells of slightly less and more volume with the shape and atoms relaxed, at 0 K", "program": "dft", "known_error": "In our tests of r²SCAN on three strongly magnetic metals, the net moment's fall with pressure was within 12% of the measured one in two of them, but three times too small in YFe₂, and in 29 crystals whose d ln m/d ln V was 1 or more, another meta-GGA found no magnetic order in half, and typically differed by a factor of two in the rest."}, "caution": "The crystal's structure or ground state is in some doubt; see the notes after the results.", "values": {"log_moment_slope_with_log_volume": 4.85, "hydrostatic_bulk_modulus_GPa": 152}, "structure": {"cell": {"a": 4.595, "c": 3.974}, "sites": [["Zr", "2e", 0, 0.5, 0.5], ["Ti", "1a", 0, 0, 0], ["Nb", "1c", 0.5, 0.5, 0], ["O", "1b", 0, 0, 0.5]], "relaxed_in": "r²SCAN", "starting_structure": "a calculated one from the Alexandria database"}, "ground_state": {"method": "r²SCAN", "program": "dft", "energy_above_hull_meV_per_atom": 79, "magnetic_order": "ferrimagnetic"}, "notes_on_the_results": {"notes": ["With 2% less and more volume (steps of 0.02 in ln V), and the shape and atoms relaxed, in the same magnetic order, the pressure changes by +3.15 and −2.91 GPa, which is a bulk modulus of 152 GPa. Each 1% of volume changes a by 0.39% and c by 0.21%.", "The integral of the spin density's size, which is 0.15 μB per atom, changes by −9.29% when squeezed and by +10.11% when stretched, so d ln m/d ln V is 4.85. The net moment changes by −0.028 and +0.022 μB per formula unit.", "The remaining notes are on the crystal's structure and ground state.", "DFT often gives a metal weak moments that the real one lacks, so this one's may not be real."]}, "run_times": {"this_property": ["r²SCAN relaxation in a fixed cell, 7 runs (5 atoms, 1,024 k-points, spin-polarised, 1 step): 11 to 18 s each on 16 vCPUs (Intel Xeon), summing to 1.7 min."]}}